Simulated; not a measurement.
{"formula": "Cu3(PO4)F3", "space_group": "R3", "property": "electric field gradients and quadrupole couplings", "method": {"name": "r²SCAN+U (U = 3 eV on Cu)", "program": "dft", "known_error": "In our tests on 74 crystals, none a known magnet or with a U, 83 quadrupole couplings lay typically 10% from the measured ones, but small ones can be far off, and in four salts with nearly degenerate d orbitals Fe's Mössbauer splittings were mostly 1.6 to 3 times too large."}, "notes": ["The gradients are for atoms at rest. Vzz is the tensor's principal value of largest size. A coupling is the size of eQVzz/h, for the isotope's tabulated quadrupole moment Q (Stone, IAEA, INDC(NDS)-0833, 2021). A site's number counts its element's sites in the structure's order.", "The gradients are those of the magnetic state, whose order, uneven filling of the orbitals or slight distortion can give a site a gradient or an asymmetry that the structure's symmetry forbids. Where it makes a site's atoms differ, the largest is given. An NQR line leaves out the hyperfine field of that order, which would split it.", "The remaining notes are on the crystal's structure and ground state.", "In our tests on ten oxides and oxychlorides of divalent Cu, the gap in r²SCAN with a U missed measured ones by 0.4 eV on average, and was from 1.0 too narrow to 0.4 too wide.", "r²SCAN+U can choose the wrong magnetic order, or give one to a crystal that really has none."], "caution": "The crystal's structure or ground state is in some doubt; see the notes after the results.", "structure": {"cell": {"a": 11.062, "c": 4.487}, "sites": [["Cu", "9b", 0.0319, 0.1866, 0], ["P", "3a", 0, 0, 0.5499], ["O", "3a", 0, 0, 0.1951], ["O", "9b", 0.0409, 0.8936, 0.6592], ["F", "9b", 0.1319, 0.3834, 0.9506]], "relaxed_in": "r²SCAN+U (U = 3 eV on Cu)", "starting_structure": "a calculated one from the Open Quantum Materials Database"}, "values": {"sites": {"Cu": {"Vzz_1e21_V_per_m2": -14.6, "asymmetry": 0.29, "Vzz_axis": "at 81° to its shortest bond (to F)", "isotope": "63Cu", "quadrupole_coupling_size_MHz": 77.8, "highest_NQR_line_MHz": 39.4}, "P": {"Vzz_1e21_V_per_m2": 2.63, "asymmetry": 0.0}, "O1": {"Vzz_1e21_V_per_m2": 7.14, "asymmetry": 0.0, "isotope": "17O", "quadrupole_coupling_size_MHz": 4.42, "highest_NQR_line_MHz": 1.33}, "O2": {"Vzz_1e21_V_per_m2": 8.38, "asymmetry": 0.64, "isotope": "17O", "quadrupole_coupling_size_MHz": 5.18, "highest_NQR_line_MHz": 1.46}, "F": {"Vzz_1e21_V_per_m2": 13.5, "asymmetry": 0.34}}}, "ground_state": {"method": "r²SCAN+U", "program": "dft", "energy_above_hull_meV_per_atom": 140, "magnetic_order": "antiferromagnetic"}, "notes_on_the_results": {"notes": ["By Löwdin's projections, Cu's d orbitals hold 9.20 electrons, and dxy + dx²−y² − (dxz + dyz)/2 − dz² is −0.69, with z along the axis of Vzz. These counts move charge from anions to cations, so they compare only between sites with like neighbours, and to about 0.03 electron. A positive imbalance makes Vzz more positive, but uneven p orbitals, which aren't counted, often outweigh it.", "The remaining notes are on the crystal's structure and ground state.", "The electrons with a U may settle in several states, and this is the lowest that a search found in this cell."]}, "run_times": {"this_property": ["r²SCAN+U single point with electric field gradients (22 atoms, 160 k-points, spin-polarised): 31 s on 16 vCPUs (AMD EPYC).", "r²SCAN+U single point (22 atoms, 160 k-points, spin-polarised): 27 s on 16 vCPUs (AMD EPYC).", "Together these used 15 vCPU-minutes."]}}